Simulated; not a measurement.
{"material": "amorphous B₀.₈P₀.₂O₁.₇ on monolayer WS₂", "family": "amorphous insulators on monolayer channels", "design": {"channel": "WS2", "host": "B", "guest": "P", "share": 0.2, "nitrogen": 0}, "what": "one periodic stack of amorphous B₀.₈P₀.₂O₁.₇ and monolayer WS₂, with two interfaces", "formula": "W12B40H8O89P10S24", "method": "A stack is periodic, with one perfect trigonal prismatic sheet of 12 formula units between the two faces of a film of the insulator. The film was melted and quenched alone by the learned potential PET-MAD, with every mass set to 25 u, and four hydrogens on each face, which extra anions balance (two H₂O in an oxide). Restraints kept it within 21 Å, the anions apart, and each hydrogen on an anion near its face. That potential, with D3's dispersion, laid the sheet on the film and set the stack's height. Then r²SCAN+rVV10 relaxed its atoms for up to about eight steps at Γ, and r²SCAN at one other k-point lined up the sheet and the film's middle by the potentials at their atoms. The insulator's edges are medians over 6 cells of the glass alone, which PET-MAD quenched and r²SCAN relaxed. They are from PBE0 with 1/ε∞ of exact exchange, in one snapshot of PET-MAD's zero-point and 300 K vibrations. The sheet is cut from the 2H crystal, as r²SCAN+rVV10 relaxes that. Its edges are the free sheet's in HSE06, each moved as spin–orbit coupling moves r²SCAN's. The code is our DFT code, but for the crystal, the spin–orbit shifts and the glass's ε∞, which are VASP's.", "check_against_measurements": {"summary": "This method failed its check, against 20 barriers for holes by photoemission on MoS₂ and WS₂ of one or more layers. A change of insulator was 1.31 eV off (root mean square), where 0.5 was allowed and predicting no change gives 1.28. The values were 1.0 eV off, and the worst, one each of TiO₂ and ZnO, 2.5 eV. Three changes of channel on silica were 0.95 eV off, against 0.57. Six conduction edges by internal photoemission were from 0.4 eV too low to 1.4 eV too high. These figures are from before hydrogen was tethered to the anions in the melt. The channel's gap, which the barrier for electrons subtracts, is unchecked, as are the density, the permittivity and the bonds.", "properties": {}}, "caveats": ["The barriers rest on the dipoles of the film's faces, which the potential and the assumed amount of hydrogen set, and the standard errors leave that out. The potential feels no long-range field, and nothing keeps a film unpolarised. So a stack's barriers are for the film's middle, between faces whose own can differ by 2 eV. An insulator that is grown on a sheet may meet it quite differently, and its screening of the sheet's gap isn't included.", "A stack has a gap if r²SCAN gives it over 0.3 eV at its one k-point. The others are averaged in, and the mean is unsound if they are the majority.", "By our own rule, a cell is partly crystallised if its cations' strongest Bragg peak is over half a perfect crystal's. Glassy ones have 0.15 to 0.4 of it, and some lie between.", "The hybrid's gaps of these glasses can miss those of real films by about 2 eV either way. Silica's is 9.9 eV against a measured 8.9 (Afanas'ev and Stesmans, 2000).", "The quick quench leaves defects in some films, such as molecules of water, or silicon with under four anions."], "this_stack": {"electron_barrier_ev": 2.837, "hole_barrier_ev": 5.072, "r2scan_gap_at_one_k_point_ev": 2.486}, "mean_of_all_stacks": {"electron_barrier_ev": 3.756, "hole_barrier_ev": 4.152, "percent_with_a_gap": 62.5}, "partly_crystallised": false, "strongest_bragg_peak_of_the_cations": 0.239, "closest_pair_across_without_hydrogen": {"atoms": "S–O", "angstrom": 3.01}, "hydrogens_on_no_anion": 0, "oxygens_with_two_or_more_hydrogens": 1, "quench_ps": 14.1, "structure_from_learned_potential": {"lattice_angstrom": [[10.97, 0.0, 0.0], [-5.485, 9.5, 0.0], [0.0, 0.0, 27.386]], "sites_fractional": [["W", 0.1587, 0.6611, 0.0564], ["S", 0.8253, 0.3286, 0.9981], ["S", 0.8264, 0.3264, 0.1118], ["W", 0.3265, 0.9957, 0.0561], ["S", 0.9912, 0.6601, 1.0], ["S", 0.992, 0.6611, 0.1134], ["W", 0.1596, 0.1621, 0.0558], ["S", 0.8273, 0.8276, 0.9985], ["S", 0.826, 0.8288, 0.1128], ["W", 0.3265, 0.495, 0.0554], ["S", 0.9932, 0.1608, 0.9981], ["S", 0.992, 0.1618, 0.1122], ["W", 0.4929, 0.8276, 0.0558], ["S", 0.1599, 0.4967, 0.9984], ["S", 0.1587, 0.4938, 0.1124], ["W", 0.4926, 0.328, 0.0555], ["S", 0.1599, 0.9953, 0.9994], ["S", 0.1599, 0.9956, 0.1131], ["W", 0.6594, 0.6621, 0.0557], ["S", 0.3267, 0.328, 0.9985], ["S", 0.3268, 0.3289, 0.1127], ["W", 0.8259, 0.9944, 0.0552], ["S", 0.4931, 0.6618, 0.9984], ["S", 0.4925, 0.6613, 0.1127], ["W", 0.6591, 0.1611, 0.0551], ["S", 0.325, 0.8278, 0.9999], ["S", 0.3263, 0.8287, 0.1132], ["W", 0.8255, 0.4939, 0.0561], ["S", 0.4919, 0.1611, 0.9984], ["S", 0.4944, 0.1628, 0.1125], ["W", 0.9927, 0.8283, 0.0561], ["S", 0.66, 0.4949, 0.9988], ["S", 0.6585, 0.495, 0.1125], ["W", 0.9927, 0.3277, 0.0548], ["S", 0.6584, 0.994, 0.9981], ["S", 0.6599, 0.9957, 0.1123], ["O", 0.8015, 0.7329, 0.6418], ["O", 0.5443, 0.7359, 0.7969], ["O", 0.8744, 0.5647, 0.6835], ["O", 0.3138, 0.2641, 0.4703], ["B", 0.6967, 0.1731, 0.5734], ["B", 0.9262, 0.6554, 0.3057], ["B", 0.3391, 0.3609, 0.2736], ["O", 0.7858, 0.9815, 0.5679], ["B", 0.2795, 0.879, 0.793], ["O", 0.3749, 0.4878, 0.8097], ["O", 0.2004, 0.0003, 0.3153], ["B", 0.3462, 0.697, 0.5779], ["B", 0.5626, 0.3351, 0.8524], ["O", 0.2709, 0.4385, 0.2759], ["O", 0.2086, 0.1807, 0.6292], ["O", 0.4094, 0.1611, 0.7685], ["B", 0.0525, 0.5149, 0.4342], ["O", 0.9017, 0.1388, 0.3829], ["O", 0.3691, 0.9113, 0.8922], ["B", 0.4566, 0.5952, 0.4336], ["O", 0.2376, 0.9081, 0.7496], ["B", 0.1978, 0.447, 0.3143], ["O", 0.4196, 0.9354, 0.803], ["P", 0.879, 0.704, 0.6862], ["O", 0.7799, 0.5323, 0.4238], ["O", 0.0521, 0.4819, 0.6846], ["O", 0.5488, 0.4328, 0.5706], ["B", 0.8124, 0.4401, 0.2541], ["O", 0.569, 0.1617, 0.3133], ["O", 0.7465, 0.1094, 0.289], ["B", 0.7033, 0.2034, 0.2963], ["O", 0.5762, 0.1341, 0.8615], ["O", 0.6641, 0.2793, 0.5748], ["O", 0.7331, 0.8963, 0.3512], ["P", 0.4981, 0.9815, 0.8542], ["O", 0.1134, 0.8154, 0.9152], ["O", 0.5939, 0.8426, 0.5135], ["O", 0.53, 0.3636, 0.8922], ["O", 0.0245, 0.8251, 0.6981], ["B", 0.9234, 0.8339, 0.4379], ["B", 0.7945, 0.2839, 0.7497], ["B", 0.5516, 0.2363, 0.772], ["O", 0.457, 0.6865, 0.5995], ["O", 0.8627, 0.2073, 0.7515], ["O", 0.399, 0.2135, 0.3442], ["O", 0.1138, 0.3223, 0.3408], ["O", 0.991, 0.3846, 0.4065], ["P", 0.4325, 0.2211, 0.4683], ["O", 0.2032, 0.6476, 0.8884], ["B", 0.8437, 0.7283, 0.5211], ["P", 0.8717, 0.9783, 0.3734], ["O", 0.6482, 0.2169, 0.7476], ["O", 0.9082, 0.5855, 0.3474], ["O", 0.7152, 0.7155, 0.526], ["P", 0.5282, 0.2917, 0.5701], ["O", 0.7975, 0.3421, 0.2874], ["P", 0.2079, 0.793, 0.8841], ["O", 0.885, 0.5822, 0.262], ["O", 0.5355, 0.6026, 0.329], ["O", 0.4201, 0.3542, 0.6804], ["B", 0.0129, 0.6776, 0.5631], ["O", 0.9771, 0.7985, 0.3015], ["O", 0.0245, 0.6142, 0.4243], ["B", 0.972, 0.5339, 0.7197], ["O", 0.8769, 0.4257, 0.7497], ["B", 0.1628, 0.5897, 0.5143], ["O", 0.4459, 0.1947, 0.5248], ["O", 0.7535, 0.3939, 0.2088], ["B", 0.5585, 0.5731, 0.2826], ["O", 0.893, 0.9424, 0.4269], ["O", 0.8858, 0.6659, 0.5545], ["O", 0.6043, 0.3453, 0.8071], ["B", 0.912, 0.6228, 0.3975], ["O", 0.1143, 0.2927, 0.6796], ["O", 0.953, 0.0613, 0.7775], ["P", 0.0373, 0.282, 0.3901], ["O", 0.3114, 0.7876, 0.5978], ["O", 0.7639, 0.8533, 0.8447], ["B", 0.4339, 0.6216, 0.6426], ["O", 0.35, 0.4615, 0.4196], ["B", 0.8567, 0.0988, 0.5965], ["B", 0.8395, 0.0831, 0.7713], ["O", 0.7229, 0.9034, 0.6784], ["B", 0.5328, 0.2342, 0.3453], ["O", 0.1678, 0.2784, 0.7897], ["B", 0.5017, 0.6943, 0.3504], ["O", 0.1404, 0.5195, 0.4708], ["O", 0.1278, 0.2574, 0.4277], ["B", 0.057, 0.9259, 0.3203], ["O", 0.252, 0.7718, 0.2874], ["O", 0.2347, 0.4847, 0.7429], ["O", 0.979, 0.1234, 0.6175], ["O", 0.5704, 0.361, 0.4567], ["O", 0.0646, 0.6191, 0.5312], ["O", 0.0751, 0.7402, 0.6063], ["O", 0.4334, 0.1913, 0.6133], ["O", 0.4986, 0.6998, 0.4004], ["O", 0.0021, 0.0055, 0.3427], ["O", 0.2817, 0.6137, 0.5389], ["O", 0.2633, 0.2183, 0.2784], ["O", 0.5418, 0.6401, 0.6734], ["O", 0.6233, 0.0552, 0.5456], ["O", 0.1813, 0.8013, 0.8281], ["O", 0.2915, 0.5371, 0.6555], ["O", 0.9385, 0.7675, 0.4001], ["O", 0.2239, 0.7946, 0.6748], ["O", 0.6334, 0.3323, 0.3749], ["B", 0.2893, 0.0776, 0.7396], ["O", 0.3154, 0.0869, 0.6877], ["P", 0.3514, 0.2169, 0.6563], ["O", 0.7094, 0.9827, 0.7855], ["O", 0.2053, 0.567, 0.3284], ["B", 0.6454, 0.8693, 0.8177], ["O", 0.5689, 0.6114, 0.8618], ["B", 0.1377, 0.7884, 0.7144], ["B", 0.3043, 0.703, 0.3125], ["B", 0.2621, 0.4138, 0.7809], ["B", 0.2024, 0.7741, 0.6266], ["O", 0.071, 0.6611, 0.741], ["O", 0.6595, 0.6736, 0.2544], ["B", 0.6639, 0.4106, 0.4163], ["B", 0.668, 0.9573, 0.5422], ["B", 0.0991, 0.2002, 0.6414], ["B", 0.2721, 0.3344, 0.4399], ["B", 0.6103, 0.7271, 0.5056], ["B", 0.494, 0.6127, 0.8215], ["O", 0.4433, 0.7588, 0.3233], ["P", 0.6981, 0.7603, 0.6783], ["O", 0.5772, 0.9007, 0.8599], ["B", 0.0979, 0.1427, 0.7718], ["O", 0.5112, 0.616, 0.4788], ["O", 0.9359, 0.8095, 0.4855], ["O", 0.7634, 0.7099, 0.7226], ["O", 0.3968, 0.0975, 0.439], ["P", 0.1694, 0.4497, 0.6916], ["O", 0.4807, 0.4342, 0.2665], ["O", 0.1661, 0.0828, 0.7517], ["O", 0.812, 0.1954, 0.6], ["B", 0.2893, 0.1425, 0.3126], ["H", 0.7736, 0.4716, 0.1876], ["H", 0.688, 0.0168, 0.3028], ["H", 0.3174, 0.8707, 0.2833], ["H", 0.6721, 0.6383, 0.2238], ["H", 0.1877, 0.6099, 0.9215], ["H", 0.542, 0.5192, 0.8769], ["H", 0.7142, 0.7524, 0.8564], ["H", 0.8419, 0.8754, 0.8228]]}, "structure_after_r2scan": {"lattice_angstrom": [[10.97, 0.0, 0.0], [-5.485, 9.5, 0.0], [0.0, 0.0, 27.386]], "sites_fractional": [["W", 0.1257, 0.6415, 0.0674], ["S", 0.7921, 0.3079, 0.0098], ["S", 0.7931, 0.3071, 0.1244], ["W", 0.2928, 0.975, 0.0674], ["S", 0.9581, 0.6402, 0.0103], ["S", 0.9592, 0.6414, 0.1248], ["W", 0.1259, 0.1413, 0.0673], ["S", 0.7929, 0.8082, 0.0099], ["S", 0.793, 0.8085, 0.1243], ["W", 0.293, 0.4748, 0.0672], ["S", 0.9594, 0.141, 0.0098], ["S", 0.9592, 0.1417, 0.1245], ["W", 0.4595, 0.808, 0.0675], ["S", 0.1262, 0.4754, 0.0098], ["S", 0.1258, 0.4743, 0.1243], ["W", 0.459, 0.3077, 0.0672], ["S", 0.1263, 0.9749, 0.01], ["S", 0.126, 0.9747, 0.1247], ["W", 0.6259, 0.6417, 0.0671], ["S", 0.2927, 0.3078, 0.0099], ["S", 0.2926, 0.3082, 0.1246], ["W", 0.7926, 0.975, 0.0672], ["S", 0.4594, 0.6418, 0.0098], ["S", 0.4593, 0.6411, 0.1247], ["W", 0.6258, 0.1412, 0.0672], ["S", 0.2931, 0.808, 0.0105], ["S", 0.2926, 0.8081, 0.1248], ["W", 0.7926, 0.4742, 0.0675], ["S", 0.4591, 0.1413, 0.0099], ["S", 0.4596, 0.1416, 0.1247], ["W", 0.9596, 0.808, 0.0672], ["S", 0.626, 0.4746, 0.01], ["S", 0.6256, 0.4752, 0.1243], ["W", 0.959, 0.3077, 0.067], ["S", 0.6255, 0.9744, 0.0099], ["S", 0.6263, 0.9749, 0.1247], ["O", 0.7944, 0.7015, 0.6391], ["O", 0.5407, 0.6983, 0.7933], ["O", 0.8675, 0.5322, 0.6795], ["O", 0.3291, 0.3101, 0.4682], ["B", 0.6937, 0.1888, 0.5688], ["B", 0.956, 0.6992, 0.306], ["B", 0.378, 0.4256, 0.2669], ["O", 0.7911, 0.0039, 0.5624], ["B", 0.2654, 0.8454, 0.7924], ["O", 0.3729, 0.4498, 0.806], ["O", 0.2446, 0.0613, 0.3064], ["B", 0.3452, 0.6883, 0.5764], ["B", 0.5574, 0.2984, 0.8487], ["O", 0.3138, 0.5055, 0.2746], ["O", 0.1851, 0.1359, 0.6285], ["O", 0.4004, 0.122, 0.7646], ["B", 0.065, 0.549, 0.4288], ["O", 0.9314, 0.1818, 0.373], ["O", 0.3625, 0.8744, 0.8901], ["B", 0.4916, 0.6254, 0.4287], ["O", 0.2239, 0.8735, 0.7481], ["B", 0.2386, 0.5054, 0.3135], ["O", 0.4047, 0.893, 0.8002], ["P", 0.8692, 0.6696, 0.6837], ["O", 0.7836, 0.5657, 0.4232], ["O", 0.0455, 0.4514, 0.6837], ["O", 0.5152, 0.4204, 0.5736], ["B", 0.8357, 0.4808, 0.2584], ["O", 0.6223, 0.2018, 0.31], ["O", 0.7941, 0.1509, 0.2783], ["B", 0.7553, 0.2456, 0.2912], ["O", 0.5673, 0.0951, 0.8557], ["O", 0.6523, 0.2885, 0.5717], ["O", 0.7756, 0.9338, 0.3432], ["P", 0.4872, 0.9417, 0.8509], ["O", 0.1087, 0.7834, 0.9177], ["O", 0.585, 0.8465, 0.5174], ["O", 0.5279, 0.3292, 0.8886], ["O", 0.0122, 0.7909, 0.6976], ["B", 0.93, 0.8744, 0.4376], ["B", 0.7848, 0.2459, 0.7467], ["B", 0.5425, 0.196, 0.7691], ["O", 0.4501, 0.6698, 0.5983], ["O", 0.8569, 0.1732, 0.7491], ["O", 0.4547, 0.2686, 0.3313], ["O", 0.1446, 0.3741, 0.3347], ["O", 0.0071, 0.424, 0.3984], ["P", 0.433, 0.2491, 0.4632], ["O", 0.1917, 0.6148, 0.8857], ["B", 0.8443, 0.7514, 0.5204], ["P", 0.9097, 0.0225, 0.3674], ["O", 0.6388, 0.1753, 0.7448], ["O", 0.9147, 0.6245, 0.3474], ["O", 0.7118, 0.7228, 0.5318], ["P", 0.5081, 0.2856, 0.5676], ["O", 0.8533, 0.3866, 0.286], ["P", 0.1986, 0.7616, 0.8843], ["O", 0.9172, 0.6247, 0.2627], ["O", 0.59, 0.6512, 0.3211], ["O", 0.3981, 0.3145, 0.6783], ["B", 0.02, 0.6872, 0.5584], ["O", 0.029, 0.8445, 0.3025], ["O", 0.0283, 0.6442, 0.4242], ["B", 0.9622, 0.4991, 0.718], ["O", 0.8626, 0.3886, 0.7457], ["B", 0.1717, 0.6017, 0.5097], ["O", 0.4387, 0.2034, 0.5184], ["O", 0.7315, 0.4223, 0.2241], ["B", 0.6026, 0.6318, 0.2723], ["O", 0.9237, 0.9956, 0.4226], ["O", 0.9008, 0.6874, 0.5465], ["O", 0.5957, 0.3069, 0.803], ["B", 0.9177, 0.6577, 0.3978], ["O", 0.1149, 0.268, 0.6781], ["O", 0.9474, 0.0271, 0.7739], ["P", 0.0614, 0.3271, 0.3824], ["O", 0.31, 0.7779, 0.5972], ["O", 0.7579, 0.8202, 0.843], ["B", 0.4254, 0.5963, 0.6396], ["O", 0.3778, 0.4991, 0.4117], ["B", 0.8687, 0.1292, 0.5862], ["B", 0.8329, 0.0478, 0.7686], ["O", 0.7127, 0.8684, 0.676], ["B", 0.5793, 0.2729, 0.3399], ["O", 0.1594, 0.2472, 0.7844], ["B", 0.559, 0.7383, 0.3469], ["O", 0.1587, 0.552, 0.463], ["O", 0.149, 0.3044, 0.4218], ["B", 0.1046, 0.978, 0.3162], ["O", 0.3041, 0.8408, 0.3036], ["O", 0.2347, 0.4594, 0.7407], ["O", 0.9962, 0.16, 0.6037], ["O", 0.5799, 0.3808, 0.4549], ["O", 0.0694, 0.623, 0.528], ["O", 0.0769, 0.741, 0.6032], ["O", 0.4152, 0.1675, 0.6068], ["O", 0.5613, 0.7328, 0.3974], ["O", 0.0468, 0.0525, 0.3408], ["O", 0.2847, 0.6136, 0.5352], ["O", 0.3035, 0.2835, 0.2738], ["O", 0.5327, 0.6049, 0.6687], ["O", 0.6137, 0.0625, 0.546], ["O", 0.1687, 0.7776, 0.8286], ["O", 0.2834, 0.5123, 0.6525], ["O", 0.9463, 0.8025, 0.4021], ["O", 0.2083, 0.7563, 0.6739], ["O", 0.6644, 0.3522, 0.377], ["B", 0.2801, 0.0405, 0.7358], ["O", 0.3091, 0.0494, 0.6829], ["P", 0.3326, 0.1784, 0.6534], ["O", 0.7032, 0.9468, 0.7826], ["O", 0.2523, 0.6228, 0.3337], ["B", 0.6387, 0.8325, 0.8149], ["O", 0.5704, 0.5738, 0.8569], ["B", 0.1244, 0.7532, 0.714], ["B", 0.3553, 0.7604, 0.3203], ["B", 0.2589, 0.382, 0.7776], ["B", 0.1975, 0.759, 0.6254], ["O", 0.0569, 0.6258, 0.7407], ["O", 0.7035, 0.7366, 0.2455], ["B", 0.6791, 0.4359, 0.4157], ["B", 0.6633, 0.9686, 0.542], ["B", 0.0971, 0.1881, 0.6362], ["B", 0.2922, 0.3774, 0.4345], ["B", 0.611, 0.737, 0.5084], ["B", 0.4929, 0.5751, 0.8178], ["O", 0.4946, 0.805, 0.3249], ["P", 0.6883, 0.7256, 0.6753], ["O", 0.5659, 0.8602, 0.8559], ["B", 0.0918, 0.1111, 0.7672], ["O", 0.5249, 0.6348, 0.4764], ["O", 0.9214, 0.8515, 0.4862], ["O", 0.7503, 0.6715, 0.7193], ["O", 0.3831, 0.1303, 0.4301], ["P", 0.1661, 0.4243, 0.6901], ["O", 0.5152, 0.4984, 0.2529], ["O", 0.1609, 0.0536, 0.7458], ["O", 0.8219, 0.2244, 0.589], ["B", 0.3358, 0.2031, 0.3035], ["H", 0.7103, 0.4858, 0.2069], ["H", 0.7302, 0.0553, 0.2884], ["H", 0.3721, 0.9383, 0.298], ["H", 0.7086, 0.7142, 0.2118], ["H", 0.1516, 0.563, 0.9157], ["H", 0.5428, 0.4822, 0.873], ["H", 0.7133, 0.7194, 0.8545], ["H", 0.8404, 0.849, 0.8226]]}, "definitions": "The barrier for holes is the channel's valence edge less the insulator's, and that for electrons is the insulator's conduction edge less the channel's. By our own rule, the glass's valence edge passes over one filled level for every 20 anions, which in oxides usually puts it 0.2 to 0.7 eV under the highest, and with nitrogen can put it further. Its conduction edge passes over up to as many empty levels that are spread over fewer than ten atoms.", "run_times": ["r²SCAN and HSE06 on the channel in our DFT code, 2 runs (3 to 12 atoms): 22 to 28 s each on 16 vCPUs (AMD EPYC, Intel Xeon).", "melt, quench and vibrations of the glass with PET-MAD, 6 runs (124 atoms): 1,064 to 1,942 s each on 4 vCPUs (Intel Xeon).", "r²SCAN relaxation of the glass in our DFT code, 6 runs (124 atoms): 402 to 714 s each on 16 vCPUs (AMD EPYC).", "levels of the glass in our DFT code, once with HSE06 and twice with dielectric-dependent PBE0, 6 runs (124 atoms): 261 to 465 s each on 16 vCPUs (AMD EPYC, Intel Xeon).", "melt and quench of the film with PET-MAD, 16 runs (147 atoms): 931 to 3,254 s each on 4 vCPUs (AMD EPYC, Intel Xeon).", "relaxation of the sheet on the film with PET-MAD and D3, 16 runs (183 atoms): 341 to 824 s each on 4 vCPUs (AMD EPYC, Intel Xeon).", "r²SCAN+rVV10 relaxation of the stack in our DFT code, 16 runs (183 atoms): 63 to 159 s each on 16 vCPUs (AMD EPYC)."]}